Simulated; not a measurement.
{"formula": "NiRuIn2", "space_group": "P4/mmm", "property": "Bader charges", "method": {"name": "r²SCAN, with Bader's analysis of the density", "program": "our DFT code", "known_error": "In our tests on over 100 crystals, our DFT code's and VASP's mean charges of an element differed by 0.01 e in the median, and by about 0.3 e at most, in perchlorates, where our DFT code's match a calculation with all the electrons."}, "notes": ["A Bader charge is not an oxidation state: in a salt it's usually smaller, and in an alloy it also counts how the atoms share the space.", "Our own script averages the atoms' charges, and gives any maximum of the density on a bond between two like atoms of a non-metal or metalloid to those atoms.", "Electrons between the atoms, as in an electride, count as an atom's unless the density has a maximum there."], "values": {"mean_charges_e": {"Ni": -0.31, "Ru": -0.68, "In": 0.5}, "mean_basin_volumes_Å3": {"Ni": 14.0, "Ru": 18.1, "In": 15.6}}, "structure": {"cell": {"a": 4.43, "c": 3.231}, "sites": [["Ni", "1a", 0, 0, 0], ["Ru", "1c", 0.5, 0.5, 0], ["In", "2e", 0, 0.5, 0.5]], "relaxed_in": "r²SCAN", "starting_structure": "a calculated one from the Alexandria database"}, "ground_state": {"method": "r²SCAN", "program": "our DFT code", "energy_above_hull_meV_per_atom": 104, "magnetic_order": "none"}, "run_times": {"this_property": ["Our DFT code, r²SCAN single point with Bader charges (4 atoms, 3,328 k-points): 40 s on 4 vCPUs (Intel Xeon)."]}}